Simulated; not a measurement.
{"material": "amorphous SiO₂/largely crystalline HfO₂ with an oxide layer of 50% Ag and 50% Lu, at 10.9×10¹⁴ cations/cm²", "family": "thinner and thicker dipole layers between amorphous silica and largely crystalline hafnia", "design": {"dopant": "Lu", "codopant": "Ag", "share": 50, "cations": 12}, "added_cations_1e14_per_cm2": {"Ag": 5.44, "Lu": 5.44}, "method": "Learned potentials made this structure. NEP89 quenched the two films, and PET-MAD relaxed them, and then, with every mass set to 25 u, melted the middle of the stack at 5000 K, held it at 3200 K for 4.5 ps, cooled it to 1400 K in 9 ps and then to 100 K, and relaxed it. r²SCAN at 500 eV (PAW, Γ point, dipole correction) then relaxed it for up to 12 steps, towards 0.12 eV/Å. Atoms tagged 0 stayed where the potentials put them, and those tagged 2 moved as one body. The undoped stacks' and crystalline oxides' values were calculated beforehand in the DFT code, with the same PAW files. A threshold shift is the vacuum step of a blank, which is the same stack with a layer of HfO₂, less this stack's. The blank's layer has as many cations as this one. What HSE06 adds to the blank is taken from a blank with eight. No cell was tested for whether bonds still join the silica to the hafnia.", "check_against_measurements": "At this dose the method failed its check. With La, Al and Y, mean shifts from the blank were 0.37 V off, where predicting no shift gives 0.29, though the three came out in the measured order. From the stack with no layer, which wasn't the check's zero, they were 0.20 V off. The measured values were interpolated or scaled from other doses, and the other elements and quantities are unchecked at this one. No measured shift was compared for Ag. No measured shift was compared for Lu.", "limits": "There is no silicon channel, gate metal or fixed charge, and the layer was put at the interface by hand. The potentials have no explicit long-range electrostatics. PET-MAD's energies favour large dipoles more than r²SCAN's do, so it probably exaggerates differences between layers. The slab's free faces can set its gap. The melt's height is fixed by an assumed volume for each oxide, which the added thickness mostly repeats.", "note": "This is one small glass. Its step scatters from glass to glass by 0.6 to 1.2 V, depending on the layer, so only the mean of many is a prediction. A state's shares are as the DFT code divides it among the atoms, and another division would give other shares.", "zero_of_the_shifts": "The blank only adds HfO₂ to HfO₂, which should shift nothing, yet its vacuum step lies 0.41 ± 0.05 V from that of the stack with no layer, for an unknown cause. So the zero of these shifts is unsure by about that much, and those from the blank were mostly more negative than the measured ones.", "threshold_shift_of_all_cells_V": {"mean": -1.001, "standard_error": 0.092, "cells": 122, "mean_from_the_stack_with_no_layer": -0.573}, "r2SCAN": {"vacuum_step_hafnia_less_silica_eV": 0.511, "slab_gap_eV": 1.585, "highest_filled_state_shares": {"O": 0.45, "Si": 0.0, "Hf": 0.03, "Ag": 0.51, "Lu": 0.01}, "lowest_empty_state_shares": {"O": 0.37, "Si": 0.03, "Hf": 0.0, "Ag": 0.58, "Lu": 0.01}, "threshold_shift_V": -2.342, "largest_force_left_eV_per_angstrom": 0.101, "dopants": {"Ag": {"effective_coordination_number": 3.62, "oxygen_bond_angstrom": 2.386, "share_of_its_oxygens_on_Si": 0.59, "share_of_its_oxygens_on_Hf": 0.41}, "Lu": {"effective_coordination_number": 5.08, "oxygen_bond_angstrom": 2.189, "share_of_its_oxygens_on_Si": 0.36, "share_of_its_oxygens_on_Hf": 0.64}}, "Si_O_Si_bridges": 42, "oxygens_on_one_Si": 12, "O_O_bonds": 0}, "structure_from_the_learned_potentials": {"cell_angstrom": [10.5, 10.5, 30.0], "elements": "O Si O Si O O O Si Si Si Si O O O O O O O Si O O O O O O O O Si Si O O O Si Si Si Si O O O O O Si O Si Si O O Si O O O Si Si Si O O Si O O O O O O O O O O Si Si O O Si O O O Hf Hf O O O O Hf Hf O O Hf O O O Hf Hf O Hf O O O O O O Hf Hf Hf O Hf Hf O O O O O O O O O Hf Hf Hf O O O O Hf Hf O O O Hf O O Hf O Hf Hf O Hf O O O O Hf O O O O O Ag O O O Ag Ag O Lu Lu Lu Ag Lu Ag O O O Lu Lu O Ag O O O", "tags": "000111001000100001110011001000101100001100001110000111111100111110111110122111221122221221111121112222111211111111122221222222111121212122122222111111111111111111111111", "positions_angstrom": [[5.39, 8.342, 5.873], [2.246, 3.444, 5.957], [2.34, 6.485, 7.941], [3.667, 9.086, 10.761], [8.934, 5.306, 10.658], [4.371, 5.3, 16.411], [1.194, 2.421, 5.24], [0.856, 8.887, 6.456], [7.743, 4.371, 10.065], [4.861, 2.137, 6.572], [2.404, 6.354, 6.312], [0.125, 1.775, 7.565], [9.533, 9.25, 10.73], [1.341, 10.381, 6.018], [5.27, 7.155, 8.189], [6.27, 3.005, 6.584], [5.158, 4.375, 8.432], [3.631, 5.074, 10.87], [3.627, 1.631, 9.528], [4.144, 8.838, 14.957], [3.773, 2.955, 5.665], [7.704, 4.504, 8.467], [6.18, 8.946, 18.984], [3.547, 9.0, 12.352], [3.962, 6.274, 5.943], [1.108, 8.76, 8.053], [2.514, 8.14, 10.1], [6.443, 4.4, 7.436], [5.823, 9.786, 6.487], [7.312, 9.922, 5.898], [7.686, 0.401, 10.355], [1.628, 7.661, 5.717], [5.801, 5.276, 17.138], [8.289, 1.608, 11.303], [0.986, 2.712, 8.545], [5.941, 8.342, 9.044], [6.418, 5.698, 6.444], [5.719, 9.681, 8.116], [3.704, 0.127, 10.164], [0.461, 9.699, 13.018], [4.353, 1.982, 8.123], [0.433, 1.247, 6.061], [5.031, 0.62, 6.013], [8.786, 10.09, 6.451], [9.547, 9.263, 12.421], [5.139, 8.435, 10.432], [5.648, 10.252, 13.375], [1.553, 7.498, 8.955], [9.752, 8.802, 6.188], [9.444, 0.815, 5.599], [1.853, 4.984, 5.622], [2.483, 4.808, 12.108], [0.007, 5.203, 10.186], [4.082, 9.831, 13.685], [2.485, 3.276, 12.604], [4.495, 2.714, 10.434], [7.051, 0.534, 13.54], [8.072, 2.868, 10.342], [0.121, 3.906, 9.192], [8.699, 10.322, 8.066], [7.526, 8.328, 9.408], [6.283, 4.806, 10.71], [6.496, 3.751, 17.322], [0.308, 6.64, 9.503], [2.001, 1.947, 9.597], [2.088, 3.343, 7.556], [0.981, 5.109, 11.457], [8.449, 9.718, 9.588], [4.831, 4.292, 10.067], [9.782, 1.518, 11.841], [7.11, 1.754, 12.444], [5.295, 6.881, 6.587], [0.373, 2.15, 18.996], [7.775, 0.407, 24.756], [7.447, 9.157, 22.943], [4.872, 5.808, 20.673], [7.74, 1.983, 16.68], [9.406, 7.313, 17.122], [10.216, 0.412, 24.706], [4.918, 9.163, 22.747], [0.79, 3.934, 21.041], [10.057, 5.317, 17.036], [1.084, 3.907, 23.232], [2.524, 3.906, 24.758], [4.965, 7.411, 24.705], [8.92, 5.657, 24.332], [1.266, 7.907, 15.605], [7.775, 3.907, 24.76], [2.197, 2.157, 22.944], [1.938, 0.505, 19.267], [9.95, 5.686, 20.605], [0.876, 8.972, 19.061], [9.791, 2.165, 20.68], [6.136, 0.215, 21.005], [2.525, 0.406, 24.758], [8.658, 5.346, 18.778], [6.475, 0.733, 17.615], [0.873, 0.428, 21.023], [7.447, 2.158, 22.945], [3.669, 5.656, 24.333], [3.67, 9.155, 24.332], [6.334, 3.908, 23.233], [1.461, 0.408, 17.287], [2.241, 7.318, 19.46], [0.385, 2.085, 16.732], [2.197, 9.157, 22.944], [3.624, 7.493, 20.896], [3.434, 9.81, 19.67], [8.031, 2.14, 19.104], [3.045, 2.159, 19.263], [1.237, 4.02, 17.093], [3.24, 5.421, 19.609], [3.197, 7.721, 17.807], [0.818, 7.372, 21.12], [7.293, 3.995, 19.424], [1.084, 0.407, 23.233], [8.921, 2.157, 24.334], [10.216, 3.912, 24.702], [10.17, 2.164, 22.748], [6.143, 7.342, 21.106], [7.775, 7.407, 24.757], [1.085, 7.407, 23.23], [8.92, 9.157, 24.332], [2.524, 7.405, 24.756], [10.169, 9.166, 22.746], [10.168, 5.666, 22.747], [4.971, 9.05, 20.647], [8.815, 9.359, 18.784], [5.917, 5.659, 18.807], [7.367, 0.147, 19.407], [2.197, 5.656, 22.943], [9.984, 9.077, 20.592], [6.334, 7.407, 23.232], [8.758, 3.941, 20.865], [6.334, 0.406, 23.231], [0.808, 2.125, 14.85], [7.447, 5.656, 22.946], [10.216, 7.412, 24.703], [8.843, 7.384, 20.488], [3.67, 2.156, 24.334], [4.919, 2.163, 22.749], [4.965, 3.911, 24.705], [4.966, 0.408, 24.704], [4.918, 5.666, 22.748], [3.163, 0.642, 13.731], [8.124, 6.97, 14.883], [0.689, 5.881, 18.927], [9.325, 0.731, 16.693], [2.513, 5.876, 13.35], [4.915, 9.482, 17.04], [4.802, 1.687, 18.383], [7.152, 1.303, 14.937], [7.723, 7.395, 18.521], [0.008, 9.181, 17.063], [3.269, 7.159, 15.873], [2.51, 3.962, 15.093], [1.901, 3.9, 19.182], [7.443, 7.114, 11.729], [10.185, 5.582, 15.076], [9.2, 3.428, 16.757], [8.855, 0.35, 20.849], [0.64, 6.948, 13.88], [1.17, 1.324, 13.03], [9.302, 7.681, 12.891], [4.596, 2.275, 12.844], [6.038, 4.118, 20.973], [6.791, 6.437, 16.584], [8.236, 9.996, 13.123]]}, "structure_after_r2SCAN": {"cell_angstrom": [10.5, 10.5, 30.0], "elements": "O Si O Si O O O Si Si Si Si O O O O O O O Si O O O O O O O O Si Si O O O Si Si Si Si O O O O O Si O Si Si O O Si O O O Si Si Si O O Si O O O O O O O O O O Si Si O O Si O O O Hf Hf O O O O Hf Hf O O Hf O O O Hf Hf O Hf O O O O O O Hf Hf Hf O Hf Hf O O O O O O O O O Hf Hf Hf O O O O Hf Hf O O O Hf O O Hf O Hf Hf O Hf O O O O Hf O O O O O Ag O O O Ag Ag O Lu Lu Lu Ag Lu Ag O O O Lu Lu O Ag O O O", "tags": "000111001000100001110011001000101100001100001110000111111100111110111110122111221122221221111121112222111211111111122221222222111121212122122222111111111111111111111111", "positions_angstrom": [[5.39, 8.342, 5.873], [2.246, 3.444, 5.957], [2.34, 6.485, 7.941], [3.662, 9.07, 10.711], [8.939, 5.259, 10.671], [4.34, 4.811, 15.947], [1.194, 2.421, 5.24], [0.856, 8.887, 6.456], [7.746, 4.338, 10.065], [4.861, 2.137, 6.572], [2.404, 6.354, 6.312], [0.125, 1.775, 7.565], [9.612, 9.185, 10.584], [1.341, 10.381, 6.018], [5.27, 7.155, 8.189], [6.27, 3.005, 6.584], [5.158, 4.375, 8.432], [3.629, 5.038, 10.791], [3.642, 1.629, 9.537], [4.162, 8.634, 14.736], [3.773, 2.955, 5.665], [7.704, 4.504, 8.467], [6.164, 8.461, 18.634], [3.402, 8.922, 12.264], [3.962, 6.274, 5.943], [1.108, 8.76, 8.053], [2.545, 8.116, 10.04], [6.443, 4.4, 7.436], [5.823, 9.786, 6.487], [7.312, 9.922, 5.898], [7.685, 0.319, 10.316], [1.628, 7.661, 5.717], [5.742, 4.815, 16.755], [8.315, 1.554, 11.207], [0.986, 2.712, 8.545], [5.941, 8.342, 9.044], [6.418, 5.698, 6.444], [5.719, 9.681, 8.116], [3.692, 0.109, 10.126], [0.499, 9.664, 12.828], [4.353, 1.982, 8.123], [0.433, 1.247, 6.061], [5.031, 0.62, 6.013], [8.786, 10.09, 6.451], [9.614, 9.144, 12.27], [5.144, 8.432, 10.426], [5.663, 9.95, 12.986], [1.553, 7.498, 8.955], [9.752, 8.802, 6.188], [9.444, 0.815, 5.599], [1.853, 4.984, 5.622], [2.538, 4.681, 12.033], [0.004, 5.192, 10.198], [4.118, 9.695, 13.532], [2.532, 3.126, 12.369], [4.546, 2.673, 10.437], [7.001, 0.303, 13.287], [8.034, 2.814, 10.259], [0.121, 3.906, 9.192], [8.699, 10.322, 8.066], [7.525, 8.282, 9.363], [6.293, 4.773, 10.718], [6.45, 3.308, 16.92], [0.324, 6.622, 9.518], [2.012, 1.947, 9.584], [2.088, 3.343, 7.556], [0.992, 5.096, 11.48], [8.461, 9.655, 9.546], [4.856, 4.248, 10.06], [9.834, 1.5, 11.652], [7.149, 1.647, 12.357], [5.295, 6.881, 6.587], [0.311, 1.644, 18.611], [7.701, -0.102, 24.357], [7.373, 8.648, 22.544], [4.8, 5.314, 20.292], [7.683, 1.543, 16.405], [9.347, 6.854, 16.721], [10.142, -0.097, 24.306], [4.844, 8.654, 22.347], [0.698, 3.425, 20.658], [10.006, 4.839, 16.701], [1.011, 3.398, 22.832], [2.45, 3.397, 24.359], [4.892, 6.903, 24.306], [8.847, 5.148, 23.932], [1.24, 7.508, 15.244], [7.701, 3.398, 24.361], [2.124, 1.648, 22.545], [1.894, 0.012, 18.871], [9.869, 5.218, 20.233], [0.853, 8.486, 18.654], [9.717, 1.693, 20.3], [6.066, -0.276, 20.627], [2.451, -0.103, 24.358], [8.589, 4.879, 18.388], [6.426, 0.275, 17.303], [0.832, -0.096, 20.619], [7.373, 1.65, 22.545], [3.596, 5.148, 23.934], [3.596, 8.647, 23.932], [6.261, 3.4, 22.834], [1.399, -0.051, 16.892], [2.173, 6.796, 19.044], [0.325, 1.639, 16.402], [2.123, 8.648, 22.544], [3.558, 7.014, 20.457], [3.433, 9.35, 19.207], [7.988, 1.674, 18.725], [2.989, 1.679, 18.864], [1.162, 3.571, 16.782], [3.17, 4.902, 19.238], [3.136, 7.133, 17.385], [0.756, 6.877, 20.719], [7.226, 3.521, 19.054], [1.01, -0.102, 22.833], [8.847, 1.649, 23.934], [10.142, 3.404, 24.303], [10.096, 1.655, 22.348], [6.07, 6.836, 20.704], [7.702, 6.898, 24.358], [1.011, 6.898, 22.83], [8.846, 8.648, 23.933], [2.451, 6.897, 24.357], [10.095, 8.657, 22.347], [10.095, 5.157, 22.347], [4.919, 8.555, 20.261], [8.795, 8.914, 18.381], [5.834, 5.179, 18.41], [7.31, -0.339, 19.056], [2.123, 5.147, 22.544], [9.951, 8.606, 20.196], [6.261, 6.898, 22.833], [8.674, 3.469, 20.482], [6.26, -0.102, 22.832], [0.963, 1.922, 14.59], [7.374, 5.147, 22.546], [10.142, 6.903, 24.303], [8.787, 6.92, 20.089], [3.596, 1.647, 23.934], [4.846, 1.654, 22.35], [4.891, 3.402, 24.305], [4.892, -0.1, 24.305], [4.845, 5.157, 22.349], [3.322, 0.585, 13.622], [8.075, 6.502, 14.595], [0.609, 5.401, 18.556], [9.269, 0.293, 16.23], [2.636, 5.69, 13.304], [4.548, 9.154, 16.946], [4.741, 1.296, 17.953], [6.88, 0.974, 14.718], [7.68, 6.942, 18.143], [-0.066, 8.743, 16.676], [3.272, 6.798, 15.375], [2.923, 3.252, 15.115], [1.819, 3.4, 18.84], [7.278, 7.106, 11.918], [10.062, 5.12, 14.72], [9.148, 2.978, 16.417], [8.803, -0.131, 20.479], [0.542, 6.493, 13.602], [1.28, 1.202, 12.754], [9.372, 7.556, 12.672], [4.706, 2.338, 13.073], [5.96, 3.618, 20.571], [6.684, 6.018, 16.212], [8.269, 9.848, 12.927]]}, "run_times": ["melt and quench of 2 cells with the learned potential PET-MAD, 64 runs (168 atoms): 2,308 to 5,326 s each on 4 vCPUs (AMD EPYC, Intel Xeon).", "r²SCAN relaxation, 125 runs (168 atoms): 147 to 1,434 s each on 16 vCPUs (AMD EPYC, Intel Xeon).", "HSE06 single point, 4 runs (168 atoms): 546 to 1,213 s each on 16 vCPUs (AMD EPYC, Intel Xeon)."]}